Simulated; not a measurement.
{"material": "amorphous Si₀.₇Ca₀.₃O₁.₇ on Si", "family": "amorphous insulators on silicon, germanium and other cubic channels", "design": {"channel": "Si", "host": "Si", "guest": "Ca", "share": 0.3, "nitrogen": 0}, "what": "one periodic stack of amorphous Si₀.₇Ca₀.₃O₁.₇ and Si(001), with two interfaces", "formula": "Ca14O96Si121", "method": "A stack is periodic, with two abrupt interfaces on Si(001), and has no native oxide, interlayer, hydrogen or fixed charge. The insulator has just enough extra anions to take the electrons of the faces' cut bonds. The insulator was melted and quenched between the faces by the learned potential PET-MAD, with every mass set to 25 u, under restraints that keep the channel whole, its back bonds free of anions, the anions apart and the film unpolarised. Then r²SCAN relaxed it for up to about eight steps at one k-point, with the channel's inner planes held, and lined up the two sides by the potentials at their atoms. The insulator's edges are medians over 6 cells of the glass alone, which PET-MAD quenched and r²SCAN relaxed. They are from PBE0 with 1/ε∞ of exact exchange, in one snapshot of PET-MAD's zero-point and 300 K vibrations. The channel's edges are HSE06's at r²SCAN's lattice, with the valence edge raised as spin–orbit coupling raises r²SCAN's. The code is our DFT code, but for the channel's lattice and spin–orbit shift and the glass's ε∞, which are VASP's.", "check_against_measurements": {"summary": "This method failed its check, against internal photoemission from one group on 12 channels and photoemission from seven groups on silicon. Between channels, a change in the insulator's conduction edge over the channel's valence edge was 0.68 eV off (root mean square), where 0.5 was allowed and predicting no change gives 0.70. A change of insulator was 0.69 eV off for electrons, against 0.64, and 0.87 for holes, against 0.92. Without silica, both were about twice as far off as predicting no change. Against internal photoemission, the conduction edges of insulators other than silica lay 0.5 eV too low on silicon, on average, and 0.5 eV too high on germanium. Barriers for holes were 0.7 eV too high on average, and Al₂O₃'s and HfO₂'s on silicon 0.9 to 2.3 eV too high. Nine of the alloy channels weren't compared, SiGe among them. The channel's gap, which the barrier for electrons subtracts, is unchecked, as are the density, the permittivity and the bonds.", "properties": {}}, "caveats": ["The potential feels no long-range field, and it sets where the ions near the interface end up, and so the interface's dipole. Melting eight pairs again in r²SCAN moved their mean barriers by up to 0.7 eV, and the standard errors leave that out.", "A stack has a gap if r²SCAN gives it over 0.3 eV at its one k-point. The others are averaged in, and the mean is unsound if they are the majority.", "By our own rule, a cell is partly crystallised if its cations' strongest Bragg peak is over half a perfect crystal's. Glassy ones have 0.15 to 0.4 of it, and some lie between.", "The hybrid's gaps of these glasses can miss those of real films by about 2 eV either way. Silica's is 9.9 eV against a measured 8.9 (Afanas'ev and Stesmans, 2000)."], "against_photoemission": "This very pair wasn't compared. In the check's SiO₂ on Si, the insulator's conduction edge over the channel's valence edge is 0.11 eV below the median of 3 series of measurements (whose values span 0.2 eV), and the barrier for holes is 1.13 eV above the median of 5 series of measurements (whose values span 0.5 eV). This design may miss by another amount.", "this_stack": {"electron_barrier_ev": 2.683, "hole_barrier_ev": 4.423, "r2scan_gap_at_one_k_point_ev": 0.863}, "mean_of_all_stacks": {"electron_barrier_ev": 2.419, "hole_barrier_ev": 4.687, "percent_with_a_gap": 100.0}, "partly_crystallised": false, "strongest_bragg_peak_of_the_cations": 0.195, "mean_atom_of_the_channel_faces": {"bonds_to_insulator_anions": 1.938, "bonds_to_insulator_cations": 0.0, "bonds_along_the_face": 0.0, "share_with_under_four_bonds": 0.062}, "largest_force_left_ev_angstrom": 0.087, "quench_ps": 14.1, "structure_from_learned_potential": {"lattice_angstrom": [[10.88, 0.0, 0.0], [0.0, 10.88, 0.0], [0.0, 0.0, 33.748]], "sites_fractional": [["Si", 0.9922, 0.9727, 0.3962], ["Si", 0.2585, 0.272, 0.4025], ["Si", 0.0003, 0.529, 0.4067], ["Si", 0.2142, 0.7282, 0.4017], ["Si", 0.5233, 0.0331, 0.4061], ["Si", 0.7483, 0.2262, 0.4033], ["Si", 0.4853, 0.4582, 0.4016], ["Si", 0.782, 0.7724, 0.4051], ["Si", 0.1127, 0.3807, 0.3659], ["Si", 0.3755, 0.1292, 0.3633], ["Si", 0.1277, 0.8661, 0.3569], ["Si", 0.3769, 0.6216, 0.368], ["Si", 0.6322, 0.3635, 0.3615], ["Si", 0.8786, 0.1199, 0.3605], ["Si", 0.6236, 0.8762, 0.3682], ["Si", 0.871, 0.6285, 0.3617], ["Si", 0.0006, 0.2518, 0.3228], ["Si", 0.2545, 0.0023, 0.3222], ["Si", 0.9963, 0.7456, 0.3198], ["Si", 0.2472, 0.5016, 0.3248], ["Si", 0.4997, 0.2484, 0.3212], ["Si", 0.7473, 0.9941, 0.323], ["Si", 0.4997, 0.7499, 0.326], ["Si", 0.7483, 0.4988, 0.3226], ["Si", 0.125, 0.125, 0.2821], ["Si", 0.375, 0.375, 0.2821], ["Si", 0.125, 0.625, 0.2821], ["Si", 0.375, 0.875, 0.2821], ["Si", 0.625, 0.125, 0.2821], ["Si", 0.875, 0.375, 0.2821], ["Si", 0.625, 0.625, 0.2821], ["Si", 0.875, 0.875, 0.2821], ["Si", 0.0, 0.0, 0.2418], ["Si", 0.25, 0.25, 0.2418], ["Si", 0.0, 0.5, 0.2418], ["Si", 0.25, 0.75, 0.2418], ["Si", 0.5, 0.0, 0.2418], ["Si", 0.75, 0.25, 0.2418], ["Si", 0.5, 0.5, 0.2418], ["Si", 0.75, 0.75, 0.2418], ["Si", 0.125, 0.375, 0.2015], ["Si", 0.375, 0.125, 0.2015], ["Si", 0.125, 0.875, 0.2015], ["Si", 0.375, 0.625, 0.2015], ["Si", 0.625, 0.375, 0.2015], ["Si", 0.875, 0.125, 0.2015], ["Si", 0.625, 0.875, 0.2015], ["Si", 0.875, 0.625, 0.2015], ["Si", 0.0, 0.25, 0.1612], ["Si", 0.25, 0.0, 0.1612], ["Si", 0.0, 0.75, 0.1612], ["Si", 0.25, 0.5, 0.1612], ["Si", 0.5, 0.25, 0.1612], ["Si", 0.75, 0.0, 0.1612], ["Si", 0.5, 0.75, 0.1612], ["Si", 0.75, 0.5, 0.1612], ["Si", 0.125, 0.125, 0.1209], ["Si", 0.375, 0.375, 0.1209], ["Si", 0.125, 0.625, 0.1209], ["Si", 0.375, 0.875, 0.1209], ["Si", 0.625, 0.125, 0.1209], ["Si", 0.875, 0.375, 0.1209], ["Si", 0.625, 0.625, 0.1209], ["Si", 0.875, 0.875, 0.1209], ["Si", 0.9939, 0.0065, 0.0796], ["Si", 0.2523, 0.2499, 0.0822], ["Si", 0.9973, 0.5027, 0.0796], ["Si", 0.2462, 0.7539, 0.0801], ["Si", 0.5011, 0.0007, 0.0805], ["Si", 0.7508, 0.2495, 0.0777], ["Si", 0.501, 0.4999, 0.0788], ["Si", 0.755, 0.744, 0.0821], ["Si", 0.1238, 0.3725, 0.0416], ["Si", 0.3812, 0.1338, 0.0416], ["Si", 0.1166, 0.8769, 0.0413], ["Si", 0.3807, 0.6436, 0.0383], ["Si", 0.6255, 0.373, 0.0373], ["Si", 0.8774, 0.1313, 0.0333], ["Si", 0.6351, 0.8738, 0.0438], ["Si", 0.8722, 0.6233, 0.0383], ["Si", 0.0404, 0.2322, 0.9945], ["Si", 0.2353, 0.021, 0.0074], ["Si", 0.9797, 0.7684, 0.9989], ["Si", 0.2865, 0.4737, 0.0132], ["Si", 0.4818, 0.2696, 0.9952], ["Si", 0.7683, 0.9721, 0.9991], ["Si", 0.5411, 0.737, 0.9999], ["Si", 0.7322, 0.5128, 0.9955], ["O", 0.5456, 0.9186, 0.808], ["Si", 0.728, 0.3491, 0.7259], ["Si", 0.9822, 0.146, 0.6484], ["O", 0.5898, 0.2212, 0.5743], ["O", 0.9648, 0.1712, 0.6011], ["Si", 0.084, 0.3373, 0.9084], ["Ca", 0.8963, 0.3475, 0.8325], ["Ca", 0.4027, 0.0638, 0.7938], ["O", 0.4886, 0.7017, 0.7789], ["O", 0.5676, 0.3662, 0.5142], ["O", 0.6168, 0.5868, 0.6481], ["O", 0.1835, 0.1345, 0.7258], ["O", 0.9596, 0.9934, 0.7739], ["O", 0.6388, 0.4495, 0.5857], ["O", 0.3754, 0.3822, 0.9894], ["Si", 0.3281, 0.4471, 0.8829], ["O", 0.5134, 0.8735, 0.6572], ["Ca", 0.9447, 0.8641, 0.7186], ["Si", 0.9987, 0.0986, 0.8044], ["O", 0.1045, 0.0359, 0.8345], ["O", 0.0816, 0.7658, 0.7579], ["O", 0.3333, 0.5156, 0.765], ["Ca", 0.0046, 0.1974, 0.4678], ["O", 0.3061, 0.8015, 0.9153], ["Si", 0.1526, 0.9153, 0.4682], ["Si", 0.7318, 0.7706, 0.8636], ["O", 0.6957, 0.3627, 0.8501], ["O", 0.253, 0.5322, 0.6041], ["O", 0.0635, 0.2268, 0.7866], ["Si", 0.5957, 0.9148, 0.9317], ["O", 0.1286, 0.3696, 0.7274], ["O", 0.9069, 0.6279, 0.5181], ["Si", 0.4987, 0.7842, 0.8191], ["O", 0.499, 0.3942, 0.8024], ["O", 0.1627, 0.9038, 0.702], ["Si", 0.3287, 0.9413, 0.9261], ["O", 0.2235, 0.0219, 0.9051], ["O", 0.4123, 0.4566, 0.6581], ["O", 0.9254, 0.5193, 0.4498], ["O", 0.9852, 0.2758, 0.6715], ["O", 0.6821, 0.8759, 0.8956], ["Ca", 0.6421, 0.7727, 0.693], ["Si", 0.3102, 0.4133, 0.6263], ["Si", 0.7375, 0.0779, 0.6924], ["O", 0.6006, 0.712, 0.8466], ["O", 0.5339, 0.8027, 0.9565], ["O", 0.2804, 0.422, 0.8369], ["O", 0.4605, 0.5874, 0.5016], ["O", 0.8743, 0.8725, 0.9858], ["O", 0.3263, 0.1461, 0.8501], ["O", 0.7159, 0.3526, 0.7739], ["Si", 0.1736, 0.606, 0.5703], ["O", 0.7794, 0.7137, 0.45], ["O", 0.8374, 0.2651, 0.4381], ["O", 0.0465, 0.8526, 0.4972], ["O", 0.1144, 0.0764, 0.6541], ["O", 0.4602, 0.3917, 0.8912], ["O", 0.0281, 0.299, 0.9519], ["O", 0.0229, 0.6172, 0.5851], ["Si", 0.4469, 0.1872, 0.5822], ["O", 0.0707, 0.0031, 0.438], ["Si", 0.9031, 0.6799, 0.5637], ["O", 0.3388, 0.5935, 0.8874], ["O", 0.4715, 0.9853, 0.914], ["Ca", 0.2758, 0.6414, 0.4949], ["O", 0.7707, 0.4689, 0.9528], ["O", 0.2008, 0.2255, 0.4436], ["O", 0.2321, 0.7361, 0.5575], ["O", 0.6347, 0.133, 0.415], ["Si", 0.4833, 0.0146, 0.6557], ["O", 0.3165, 0.955, 0.9732], ["O", 0.198, 0.3549, 0.6517], ["O", 0.8015, 0.3255, 0.544], ["O", 0.1201, 0.6184, 0.4172], ["O", 0.7956, 0.6565, 0.8853], ["O", 0.6079, 0.3901, 0.6997], ["Si", 0.8808, 0.5449, 0.6816], ["Si", 0.2086, 0.8277, 0.7435], ["Si", 0.0121, 0.1275, 0.558], ["O", 0.8176, 0.8379, 0.8314], ["O", 0.7587, 0.2066, 0.7163], ["Si", 0.4016, 0.6351, 0.7473], ["O", 0.135, 0.7188, 0.8646], ["O", 0.6206, 0.6154, 0.9899], ["Si", 0.0861, 0.3822, 0.6817], ["O", 0.8787, 0.1481, 0.8265], ["O", 0.5631, 0.4791, 0.4414], ["O", 0.0925, 0.9954, 0.5647], ["O", 0.2188, 0.4013, 0.9133], ["O", 0.8661, 0.065, 0.6648], ["Ca", 0.5039, 0.1936, 0.8884], ["O", 0.0673, 0.2352, 0.5323], ["O", 0.1388, 0.1208, 0.988], ["O", 0.3726, 0.3658, 0.415], ["O", 0.7765, 0.6485, 0.5865], ["O", 0.9181, 0.0486, 0.5272], ["O", 0.3029, 0.7222, 0.7266], ["O", 0.8439, 0.6849, 0.6903], ["Si", 0.8286, 0.6003, 0.477], ["O", 0.5045, 0.6031, 0.7129], ["O", 0.225, 0.8023, 0.4452], ["O", 0.3769, 0.1331, 0.5448], ["Ca", 0.3657, 0.1499, 0.4811], ["Si", 0.9921, 0.9193, 0.5361], ["O", 0.3014, 0.2786, 0.7741], ["Ca", 0.6489, 0.5034, 0.8982], ["O", 0.4543, 0.0026, 0.4456], ["Ca", 0.9868, 0.6237, 0.9065], ["O", 0.3563, 0.05, 0.6811], ["O", 0.8263, 0.4862, 0.6396], ["Si", 0.1951, 0.108, 0.8669], ["O", 0.9908, 0.4258, 0.8856], ["Ca", 0.7354, 0.0095, 0.7992], ["Si", 0.2784, 0.7235, 0.8754], ["O", 0.2745, 0.922, 0.772], ["Si", 0.6232, 0.3156, 0.8113], ["O", 0.7392, 0.9546, 0.7192], ["Ca", 0.9817, 0.413, 0.5494], ["O", 0.1597, 0.5181, 0.5321], ["O", 0.2429, 0.9875, 0.4958], ["O", 0.371, 0.3061, 0.5998], ["O", 0.6805, 0.0007, 0.9604], ["O", 0.028, 0.5177, 0.6771], ["Si", 0.3541, 0.4039, 0.796], ["O", 0.3644, 0.7831, 0.8406], ["O", 0.1031, 0.2161, 0.8813], ["Si", 0.6592, 0.337, 0.5528], ["O", 0.6061, 0.0941, 0.6695], ["Si", 0.1686, 0.2526, 0.7534], ["Si", 0.714, 0.5403, 0.6134], ["Ca", 0.0319, 0.8299, 0.8184], ["O", 0.7095, 0.5396, 0.4958], ["O", 0.0422, 0.7005, 0.9632], ["Si", 0.5344, 0.5022, 0.6789], ["O", 0.5883, 0.1722, 0.8132], ["O", 0.9127, 0.8271, 0.5624], ["O", 0.8852, 0.8795, 0.4113], ["O", 0.4425, 0.0656, 0.6117], ["Si", 0.2108, 0.0404, 0.6899], ["Si", 0.5669, 0.4972, 0.4897], ["O", 0.5211, 0.2159, 0.9542], ["O", 0.8335, 0.4498, 0.7164], ["Ca", 0.2993, 0.9438, 0.5604]]}, "structure_after_r2scan": {"lattice_angstrom": [[10.88, 0.0, 0.0], [0.0, 10.88, 0.0], [0.0, 0.0, 33.748]], "sites_fractional": [["Si", 0.9928, 0.9692, 0.3955], ["Si", 0.2577, 0.2701, 0.4017], ["Si", 0.0032, 0.5304, 0.405], ["Si", 0.2159, 0.7289, 0.4007], ["Si", 0.5247, 0.0337, 0.4058], ["Si", 0.7484, 0.2267, 0.404], ["Si", 0.4804, 0.4614, 0.4027], ["Si", 0.7812, 0.7744, 0.4023], ["Si", 0.1119, 0.3793, 0.3656], ["Si", 0.3766, 0.1293, 0.3635], ["Si", 0.1293, 0.8666, 0.3562], ["Si", 0.378, 0.6232, 0.3677], ["Si", 0.6313, 0.3671, 0.3637], ["Si", 0.8793, 0.1205, 0.3613], ["Si", 0.6235, 0.8785, 0.3675], ["Si", 0.8713, 0.6283, 0.3608], ["Si", 0.9999, 0.2509, 0.3225], ["Si", 0.2561, 0.0038, 0.3219], ["Si", 0.997, 0.7458, 0.3194], ["Si", 0.247, 0.5016, 0.3247], ["Si", 0.5011, 0.2503, 0.3219], ["Si", 0.7487, 0.9951, 0.3229], ["Si", 0.5008, 0.7509, 0.3253], ["Si", 0.747, 0.4978, 0.3226], ["Si", 0.125, 0.125, 0.2821], ["Si", 0.375, 0.375, 0.2821], ["Si", 0.125, 0.625, 0.2821], ["Si", 0.375, 0.875, 0.2821], ["Si", 0.625, 0.125, 0.2821], ["Si", 0.875, 0.375, 0.2821], ["Si", 0.625, 0.625, 0.2821], ["Si", 0.875, 0.875, 0.2821], ["Si", 0.0, 0.0, 0.2418], ["Si", 0.25, 0.25, 0.2418], ["Si", 0.0, 0.5, 0.2418], ["Si", 0.25, 0.75, 0.2418], ["Si", 0.5, 0.0, 0.2418], ["Si", 0.75, 0.25, 0.2418], ["Si", 0.5, 0.5, 0.2418], ["Si", 0.75, 0.75, 0.2418], ["Si", 0.125, 0.375, 0.2015], ["Si", 0.375, 0.125, 0.2015], ["Si", 0.125, 0.875, 0.2015], ["Si", 0.375, 0.625, 0.2015], ["Si", 0.625, 0.375, 0.2015], ["Si", 0.875, 0.125, 0.2015], ["Si", 0.625, 0.875, 0.2015], ["Si", 0.875, 0.625, 0.2015], ["Si", 0.0, 0.25, 0.1612], ["Si", 0.25, 0.0, 0.1612], ["Si", 0.0, 0.75, 0.1612], ["Si", 0.25, 0.5, 0.1612], ["Si", 0.5, 0.25, 0.1612], ["Si", 0.75, 0.0, 0.1612], ["Si", 0.5, 0.75, 0.1612], ["Si", 0.75, 0.5, 0.1612], ["Si", 0.125, 0.125, 0.1209], ["Si", 0.375, 0.375, 0.1209], ["Si", 0.125, 0.625, 0.1209], ["Si", 0.375, 0.875, 0.1209], ["Si", 0.625, 0.125, 0.1209], ["Si", 0.875, 0.375, 0.1209], ["Si", 0.625, 0.625, 0.1209], ["Si", 0.875, 0.875, 0.1209], ["Si", 0.9941, 0.0054, 0.0801], ["Si", 0.2546, 0.2483, 0.0816], ["Si", 0.9981, 0.5017, 0.0801], ["Si", 0.2476, 0.7527, 0.0806], ["Si", 0.501, 0.0006, 0.0805], ["Si", 0.7512, 0.2498, 0.0778], ["Si", 0.5031, 0.4988, 0.079], ["Si", 0.7547, 0.7444, 0.0825], ["Si", 0.1219, 0.3702, 0.0415], ["Si", 0.3837, 0.1321, 0.0402], ["Si", 0.1186, 0.8768, 0.0425], ["Si", 0.381, 0.641, 0.0388], ["Si", 0.6298, 0.376, 0.0367], ["Si", 0.8758, 0.1286, 0.0339], ["Si", 0.6335, 0.8726, 0.0441], ["Si", 0.8755, 0.6262, 0.0394], ["Si", 0.0389, 0.2266, 0.996], ["Si", 0.2351, 0.018, 0.008], ["Si", 0.9829, 0.7698, 0.0005], ["Si", 0.287, 0.4699, 0.0138], ["Si", 0.4864, 0.2717, 0.9957], ["Si", 0.7684, 0.9679, 0.9997], ["Si", 0.5408, 0.7342, 0.0006], ["Si", 0.7398, 0.5197, 0.9965], ["O", 0.5251, 0.9192, 0.8134], ["Si", 0.7223, 0.3554, 0.7259], ["Si", 0.9773, 0.152, 0.6477], ["O", 0.5869, 0.2257, 0.5772], ["O", 0.9603, 0.1708, 0.6004], ["Si", 0.0786, 0.3297, 0.9098], ["Ca", 0.8938, 0.342, 0.8363], ["Ca", 0.3958, 0.0701, 0.7948], ["O", 0.4897, 0.7127, 0.775], ["O", 0.5677, 0.3719, 0.5174], ["O", 0.6189, 0.598, 0.6485], ["O", 0.179, 0.1385, 0.7265], ["O", 0.9479, 0.9911, 0.7753], ["O", 0.6394, 0.4528, 0.5885], ["O", 0.377, 0.3813, 0.9896], ["Si", 0.3189, 0.4455, 0.8846], ["O", 0.5094, 0.8766, 0.66], ["Ca", 0.9401, 0.8682, 0.7197], ["Si", 0.9899, 0.0946, 0.8059], ["O", 0.0957, 0.0294, 0.8356], ["O", 0.0773, 0.7736, 0.7601], ["O", 0.3319, 0.5217, 0.766], ["Ca", 0.0058, 0.1888, 0.4643], ["O", 0.3079, 0.8106, 0.9085], ["Si", 0.1543, 0.9125, 0.4679], ["Si", 0.7148, 0.7658, 0.8632], ["O", 0.6914, 0.3622, 0.8506], ["O", 0.2429, 0.5217, 0.6001], ["O", 0.0569, 0.2217, 0.7882], ["Si", 0.589, 0.9143, 0.9329], ["O", 0.1131, 0.3703, 0.7297], ["O", 0.8976, 0.644, 0.5151], ["Si", 0.4828, 0.7795, 0.8188], ["O", 0.4919, 0.3941, 0.8038], ["O", 0.1556, 0.9084, 0.7029], ["Si", 0.3234, 0.9437, 0.9259], ["O", 0.218, 0.0299, 0.9072], ["O", 0.4177, 0.4633, 0.6521], ["O", 0.9323, 0.524, 0.4495], ["O", 0.9833, 0.2839, 0.6695], ["O", 0.6693, 0.8708, 0.8958], ["Ca", 0.6368, 0.7758, 0.6959], ["Si", 0.3059, 0.4125, 0.6253], ["Si", 0.7321, 0.0838, 0.6927], ["O", 0.5838, 0.7072, 0.8465], ["O", 0.5253, 0.8034, 0.9578], ["O", 0.2744, 0.4298, 0.8378], ["O", 0.4871, 0.6053, 0.5099], ["O", 0.8755, 0.8707, 0.9859], ["O", 0.3135, 0.15, 0.8503], ["O", 0.7065, 0.3583, 0.7738], ["Si", 0.1716, 0.6034, 0.5664], ["O", 0.7673, 0.7116, 0.4467], ["O", 0.8367, 0.2672, 0.4394], ["O", 0.0468, 0.8552, 0.4974], ["O", 0.1081, 0.081, 0.6548], ["O", 0.4555, 0.3987, 0.8911], ["O", 0.022, 0.292, 0.953], ["O", 0.0207, 0.6111, 0.5798], ["Si", 0.4444, 0.1859, 0.5826], ["O", 0.0735, 0.9994, 0.4372], ["Si", 0.902, 0.6841, 0.5619], ["O", 0.3075, 0.589, 0.8945], ["O", 0.4671, 0.9918, 0.9165], ["Ca", 0.3023, 0.652, 0.496], ["O", 0.7895, 0.4872, 0.9533], ["O", 0.2023, 0.2223, 0.4432], ["O", 0.2342, 0.7354, 0.5577], ["O", 0.6351, 0.1339, 0.4163], ["Si", 0.4779, 0.017, 0.6567], ["O", 0.3071, 0.9445, 0.973], ["O", 0.2035, 0.3648, 0.6566], ["O", 0.801, 0.3285, 0.5471], ["O", 0.1218, 0.6195, 0.4151], ["O", 0.7806, 0.652, 0.8844], ["O", 0.6046, 0.3979, 0.6988], ["Si", 0.8791, 0.5512, 0.6836], ["Si", 0.2036, 0.8329, 0.7443], ["Si", 0.0044, 0.135, 0.5564], ["O", 0.799, 0.8331, 0.8305], ["O", 0.7517, 0.2123, 0.7168], ["Si", 0.3963, 0.6402, 0.7463], ["O", 0.1164, 0.7179, 0.8667], ["O", 0.6234, 0.6161, 0.9884], ["Si", 0.0825, 0.3882, 0.683], ["O", 0.8696, 0.1436, 0.828], ["O", 0.5393, 0.4872, 0.4456], ["O", 0.0925, 0.0056, 0.563], ["O", 0.22, 0.3765, 0.9138], ["O", 0.8598, 0.074, 0.6649], ["Ca", 0.4934, 0.1974, 0.8896], ["O", 0.0576, 0.2407, 0.5293], ["O", 0.1394, 0.1181, 0.9884], ["O", 0.3687, 0.3666, 0.4142], ["O", 0.7772, 0.6526, 0.5856], ["O", 0.9129, 0.0496, 0.5268], ["O", 0.2931, 0.7244, 0.7269], ["O", 0.8406, 0.6902, 0.6935], ["Si", 0.8274, 0.605, 0.4735], ["O", 0.4932, 0.6061, 0.7106], ["O", 0.2271, 0.7997, 0.4452], ["O", 0.3813, 0.1307, 0.5441], ["Ca", 0.3675, 0.1449, 0.4799], ["Si", 0.9928, 0.924, 0.536], ["O", 0.2921, 0.2855, 0.775], ["Ca", 0.6457, 0.4968, 0.9014], ["O", 0.4573, 0.9981, 0.4455], ["Ca", 0.9602, 0.613, 0.9141], ["O", 0.3495, 0.0531, 0.681], ["O", 0.8268, 0.4969, 0.6412], ["Si", 0.184, 0.1069, 0.8675], ["O", 0.9904, 0.4253, 0.8879], ["Ca", 0.723, 0.0081, 0.801], ["Si", 0.2609, 0.7163, 0.8748], ["O", 0.2756, 0.9283, 0.7707], ["Si", 0.6181, 0.3177, 0.8116], ["O", 0.7342, 0.9605, 0.7196], ["Ca", 0.9739, 0.4264, 0.5312], ["O", 0.165, 0.5267, 0.5256], ["O", 0.2455, 0.9833, 0.4957], ["O", 0.3593, 0.2977, 0.6005], ["O", 0.6799, 0.9959, 0.9609], ["O", 0.0265, 0.5251, 0.6794], ["Si", 0.3478, 0.4093, 0.7969], ["O", 0.3452, 0.7487, 0.8356], ["O", 0.0843, 0.2109, 0.8805], ["Si", 0.6586, 0.3404, 0.5557], ["O", 0.5991, 0.099, 0.6706], ["Si", 0.1596, 0.2543, 0.7548], ["Si", 0.7163, 0.5478, 0.6142], ["Ca", 0.013, 0.823, 0.8207], ["O", 0.7212, 0.522, 0.4911], ["O", 0.0461, 0.7026, 0.9645], ["Si", 0.5323, 0.5089, 0.6766], ["O", 0.583, 0.1739, 0.8133], ["O", 0.9194, 0.8307, 0.5639], ["O", 0.8863, 0.8778, 0.4122], ["O", 0.4405, 0.0638, 0.6119], ["Si", 0.2044, 0.0445, 0.6905], ["Si", 0.5724, 0.5017, 0.4925], ["O", 0.5306, 0.2264, 0.9538], ["O", 0.8305, 0.4534, 0.7174], ["Ca", 0.2975, 0.9454, 0.5605]]}, "definitions": "The barrier for holes is the channel's valence edge less the insulator's, and that for electrons is the insulator's conduction edge less the channel's. By our own rule, the glass's valence edge passes over one filled level for every 20 anions, which in oxides usually puts it 0.2 to 0.7 eV under the highest, and with nitrogen can put it further. Its conduction edge passes over up to as many empty levels that are spread over fewer than ten atoms.", "run_times": ["r²SCAN and HSE06 on the channel's crystal in our DFT code (8 atoms): 26 s on 16 vCPUs (Intel Xeon).", "melt, quench and vibrations of the glass with PET-MAD, 6 runs (116 atoms): 2,373 to 3,043 s each on 4 vCPUs (AMD EPYC).", "r²SCAN relaxation of the glass in our DFT code, 6 runs (116 atoms): 282 to 1,093 s each on 16 vCPUs (AMD EPYC, Intel Xeon).", "levels of the glass in our DFT code, once with HSE06 and twice with dielectric-dependent PBE0, 6 runs (116 atoms): 269 to 482 s each on 16 vCPUs (AMD EPYC, Intel Xeon).", "melt and quench of the insulator on the channel with PET-MAD, 10 runs (231 atoms): 1,074 to 1,329 s each on 16 vCPUs (AMD EPYC).", "r²SCAN relaxation of the stack in our DFT code, 10 runs (231 atoms): 132 to 543 s each on 16 vCPUs (AMD EPYC, Intel Xeon)."]}